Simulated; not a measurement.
{"formula": "Gd2O3", "space_group": "Ia-3", "property": "phonon spectrum", "method": {"name": "harmonic phonons by finite displacements in r²SCAN", "program": "The DFT code for the forces and phonopy 4.13 for the interpolation, with our own scripts for the force constants and sums", "known_error": "In our tests of r²SCAN on magnetic insulators, mostly with a U, the highest optical frequency at Γ, without any longitudinal shift, was typically 1% from the measured one and at worst 35% (17 crystals), and the entropy, which lacks the spins' part, up to 22% too low (4)."}, "notes": ["The force constants are from frozen waves at 5 distinct wavevectors, on a superlattice that is at least 18 Å across.", "Its magnetic state has less symmetry than its space group, as has any distortion that comes with it, which can split modes, and where it makes two kinds of one named point, the softer is listed.", "The LO–TO splitting is from Born charges and ε∞ found by perturbation theory with PBEsol, on the crystal as relaxed in PBEsol, so the longitudinal modes and the highest frequency are less sure than the rest.", "The optical frequencies at Γ are without the shift of the longitudinal modes.", "The sums over the modes are given whether or not the crystal survives to each temperature, and leave out anharmonicity, thermal expansion and the spins' part.", "The forces are those of its calculated ferrimagnetic order at 0 K.", "An instability between the calculated wavevectors could be missed, as could a weak one to a uniform strain.", "The Debye temperature is that of a Debye spectrum with the same mean frequency, and can lie far from the usual one, which rests on the sound waves.", "The dispersion's lines are in the reciprocal axes of the conventional cell, and run from Γ up to the wave that doubles the primitive cell. A point with * is interpolated, which is least sure for the lowest branches, and can make a real mode imaginary. At ζ = 0 the longitudinal modes have their shift for that direction. The moments make some equivalent directions unlike. Each line is only one of those, and its indices don't say which. Only the lowest and the highest modes are listed, and … stands for the rest.", "The remaining notes are on the crystal's structure and ground state.", "The gap in r²SCAN is typically 20 to 30% too narrow, by our tests.", "r²SCAN can choose the wrong magnetic order, or give one to a crystal that really has none."], "caution": "The crystal's structure or ground state is in some doubt; see the notes after the results.", "values": {"has_imaginary_modes": false, "highest_frequency_cm-1": 580, "optical_frequencies_at_gamma_cm-1": [80, 86, 86, 86, 94, 94, 95, 95, 95, 98, 98, 98, 112, 112, 112, 116, 123, 123, 123, 129, 129, 129, 134, 134, 134, 143, 143, 143, 145, 145, 169, 174, 174, 174, 178, 178, 178, 178, 178, 179, 180, 180, 218, 218, 218, 259, 259, 259, 281, 286, 286, 286, 292, 292, 292, 297, 297, 297, 301, 301, 301, 308, 308, 323, 323, 323, 324, 324, 325, 325, 325, 332, 332, 332, 339, 356, 356, 356, 358, 358, 364, 364, 367, 367, 367, 378, 379, 379, 390, 405, 405, 406, 411, 421, 421, 421, 434, 434, 434, 445, 445, 445, 485, 508, 508, 508, 533, 533, 533, 544, 551, 551, 560, 560, 567, 567, 567], "highest_longitudinal_frequency_at_gamma_cm-1": 569, "frequencies_at_zone_boundary_cm-1": {"N": [52, 52, 64, 64, 77, 77, 89, 89, 90, 90, 96, 96, 101, 101, 104, 104, 114, 114, 116, 116, 118, 118, 121, 121, 126, 126, 129, 129, 138, 138, 144, 144, 156, 156, 167, 167, 172, 172, 186, 186, 190, 190, 198, 198, 200, 200, 204, 204, 261, 261, 272, 272, 278, 278, 280, 280, 284, 284, 295, 295, 298, 298, 302, 302, 311, 311, 320, 320, 323, 323, 331, 331, 334, 334, 347, 347, 350, 350, 351, 351, 360, 360, 363, 363, 367, 367, 376, 376, 379, 379, 382, 382, 407, 407, 421, 421, 428, 428, 431, 431, 440, 440, 442, 442, 499, 499, 511, 511, 526, 526, 539, 539, 548, 548, 554, 554, 569, 569, 576, 576], "H": [73, 73, 74, 74, 74, 81, 81, 81, 83, 89, 91, 91, 91, 91, 91, 103, 104, 104, 104, 104, 125, 125, 125, 132, 136, 136, 136, 144, 144, 144, 149, 149, 149, 155, 169, 169, 169, 174, 174, 174, 187, 187, 191, 191, 200, 206, 206, 206, 250, 256, 256, 265, 265, 265, 276, 276, 276, 292, 292, 292, 295, 295, 308, 308, 308, 311, 311, 318, 318, 318, 340, 340, 340, 340, 346, 346, 346, 346, 346, 356, 368, 368, 368, 370, 370, 370, 375, 375, 375, 388, 388, 388, 392, 399, 420, 420, 430, 430, 430, 438, 438, 438, 444, 444, 497, 497, 498, 532, 536, 536, 536, 542, 542, 542, 554, 554, 554, 580, 580, 580]}, "dispersion_cm-1": {"(ζ, 0, 0)": {"ζ = 0": [0, 0, 0, 80, 86, 86, 86, 94, 94, 95, 95, 95, 98, 98, 98, 112, 112, 112, 116, 123, 123, 123, 129, 129, "…", 560, 560, 567, 567, 567, 569], "ζ = 1/2*": [44, 45, 76, 78, 80, 84, 84, 84, 90, 90, 93, 94, 95, 98, 101, 103, "…", 560, 561, 573, 576, 577], "ζ = 1": [73, 73, 74, 74, 74, 81, 81, 81, 83, 89, 91, 91, 91, 91, 91, 103, 104, 104, "…", 536, 542, 542, 542, 554, 554, 554, 580, 580, 580]}, "(ζ, ζ, 0)": {"ζ = 0": [0, 0, 0, 80, 86, 86, 86, 94, 94, 95, 95, 95, 98, 98, 98, 112, 112, 112, 116, 123, 123, 123, 129, 129, "…", 560, 560, 567, 567, 567, 569], "ζ = 1/4*": [28, 32, 57, 72, 80, 82, 85, 90, 92, 93, 97, 98, 102, 103, 103, "…", 553, 557, 566, 570, 573, 573], "ζ = 1/2": [52, 52, 64, 64, 77, 77, 89, 89, 90, 90, 96, 96, 101, 101, 104, 104, 114, 114, 116, 116, 118, 118, 121, 121, 126, 126, 129, 129, 138, 138, "…", 539, 539, 548, 548, 554, 554, 569, 569, 576, 576]}, "(ζ, ζ, ζ)": {"ζ = 0": [0, 0, 0, 80, 86, 86, 86, 94, 94, 95, 95, 95, 98, 98, 98, 112, 112, 112, 116, 123, 123, 123, 129, 129, "…", 560, 560, 567, 567, 567, 569], "ζ = 1/2*": [62, 62, 62, 62, 64, 64, 64, 64, 101, 101, 101, 101, 110, 110, 110, 110, 114, 114, 114, 114, 123, 123, 123, 123, 135, 135, 135, 135, 141, 141, 141, 141, 145, 145, 145, 145, 184, 184, 184, 184, 194, 194, 194, 194, 203, 203, 203, 203, 273, 273, 273, 273, 275, 275, 275, 275, 295, 295, 295, 295, "…", 441, 441, 441, 441, 505, 505, 505, 505, 533, 533, 533, 533, 550, 550, 550, 550, 572, 572, 572, 572], "ζ = 1": [73, 73, 74, 74, 74, 81, 81, 81, 83, 89, 91, 91, 91, 91, 91, 103, 104, 104, "…", 536, 542, 542, 542, 554, 554, 554, 580, 580, 580]}}, "density_of_states": {"bin_width_cm-1": 40, "percent_of_modes": [0, 5, 13, 11, 9, 3, 6, 11, 11, 9, 8, 2, 3, 7, 3]}, "mean_frequency_cm-1": 287, "mean_frequency_by_element_cm-1": {"Gd": 143, "O": 383}, "debye_temperature_of_the_mean_frequency_K": 550, "widest_gap_cm-1": 40, "branch_groups": [{"branches": 48, "range_cm-1": [0, 218], "kinetic_energy_percent": {"Gd": 95}}, {"branches": 56, "range_cm-1": [250, 445], "kinetic_energy_percent": {"O": 97}}, {"branches": 16, "range_cm-1": [485, 580], "kinetic_energy_percent": {"O": 97}}], "zero_point_energy_meV_per_atom": 53.3, "vibrational_free_energy_meV_per_atom": {"50 K": 53, "100 K": 51, "200 K": 40, "298 K": 19, "600 K": -81, "1000 K": -270}, "vibrational_entropy_J_per_K_mol_atoms": {"50 K": 1.8, "100 K": 6.3, "200 K": 15.7, "298 K": 23.4, "600 K": 39.1, "1000 K": 51.5}, "isochoric_heat_capacity_J_per_K_mol_atoms": {"50 K": 3.9, "100 K": 9.6, "200 K": 17.4, "298 K": 20.8, "600 K": 23.8, "1000 K": 24.5}, "isochoric_specific_heat_at_298_K_J_per_g_K": 0.287, "mean_on_site_force_constant_N_per_m": {"Gd": 232, "O": 148}, "rms_displacement_along_one_axis_at_298_K_Å": {"Gd": 0.065, "O": 0.078}, "rms_displacement_along_one_axis_at_0_K_Å": {"Gd": 0.03, "O": 0.056}}, "measured": ["The measured heat capacity is 21.1 J/(K·mol of atoms), at 298.15 K, from low-temperature heat-capacity measurements (assessed by Konings et al., Journal of Physical and Chemical Reference Data, 2014).", "The measured standard entropy is 30.12 J/(K·mol of atoms), at 298 K (assessed by Konings et al., Journal of Physical and Chemical Reference Data, 2014).", "The measured highest Raman-active phonon that isn't an LO mode is 569 cm⁻¹, at room temperature, by Raman scattering, on a powder (Abrashev et al., Journal of Applied Physics, 2014).", "A measured heat capacity is at constant pressure, and so tends to lie above one at constant volume. It also includes any share of the spins and of the conduction electrons.", "A measured entropy includes any share of the spins and of the conduction electrons, and what expansion adds, which a value at a fixed volume leaves out.", "A measured frequency includes anharmonicity, which a harmonic one leaves out, and a mode that the measurement doesn't see can lie higher.", "Measured on Gd2O3 (C2/m): Debye temperature 362 K (polycrystal, from elastic constants, sonic resonance).", "Measured: heat capacity 106.7 J/(mol K) (298.15 K).", "Measured: heat capacity 106.7 J/(mol K) (298.15 K, evaluated compilation).", "Measured: standard entropy 150.6 J/(mol K) (298.15 K, low-temperature calorimetry).", "Measured: standard entropy 150.6 J/(mol K), or 30.12 J/(K·mol of atoms) (298.15 K, low-temperature calorimetry)."], "structure": {"cell": {"a": 10.801}, "sites": [["Gd", "8a", 0, 0, 0], ["Gd", "24d", 0.2814, 0, 0.25], ["O", "48e", 0.0993, 0.1408, 0.6293]], "relaxed_in": "r²SCAN", "starting_structure": "a measured one from the Crystallography Open Database"}, "ground_state": {"method": "r²SCAN", "program": "dft", "energy_above_hull_meV_per_atom": 0, "magnetic_order": "ferrimagnetic", "kind_of_order_is_decided_in_this_method": false}, "notes_on_the_results": {"notes": ["The zone's boundary is listed only where a wave doubles the cell. The softest mode there has 90% of its kinetic energy on Gd and 10% on O, and moves the atoms mostly across the wavevector. Gd moves furthest.", "The remaining notes are on the crystal's structure and ground state.", "The magnetic order is undecided, since the lowest states are too close to rank with confidence. Its opposed Gd moments are equal, as in an antiferromagnet, and it counts as ferrimagnetic only because no symmetry relates their sites."]}, "run_times": {"this_property": ["r²SCAN single point, 145 runs (spin-polarised): from 94 s (40 atoms, 32 k-points) to 23 min (80 atoms, 16 k-points) on 16 vCPUs, summing to 20 h.", "PBEsol single point, 2 runs (40 atoms, spin-polarised): 51 s (3×3×3 k-mesh) and 90 s (72 k-points) on 16 vCPUs (Intel Xeon).", "PBEsol relaxation (40 atoms, 3×3×3 k-mesh, spin-polarised, 7 steps): 1.7 min on 16 vCPUs (AMD EPYC).", "PBEsol single point with band energies, 2 runs (40 atoms, 72 k-points, spin-polarised): 1.7 min (bands at 8 k-points) and 2.1 min (bands at 38 k-points) on 16 vCPUs (AMD EPYC).", "PBEsol DFPT permittivity and Born charges with their ground state (40 atoms, 3×3×3 k-mesh, spin-polarised): 19 min on 16 vCPUs (AMD EPYC).", "phonopy, phonon spectrum and thermal properties from given force constants (40 atoms): 10 s on 4 vCPUs (AMD EPYC).", "phonopy, phonon density of states from given force constants (40 atoms): 4 s on 4 vCPUs (AMD EPYC).", "phonopy, phonon dispersion from given force constants (40 atoms): 2 s on 4 vCPUs (AMD EPYC).", "Together these used 324 vCPU-hours."]}}